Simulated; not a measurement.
{"material": "amorphous Al₀.₆Zr₀.₄O₁.₇ on Ge", "family": "amorphous insulators on silicon, germanium and other cubic channels", "design": {"channel": "Ge", "host": "Al", "guest": "Zr", "share": 0.4, "nitrogen": 0}, "what": "one periodic stack of amorphous Al₀.₆Zr₀.₄O₁.₇ and Ge(001), with two interfaces", "formula": "Al30Zr20Ge88O101", "method": "A stack is periodic, with two abrupt interfaces on Ge(001), and has no native oxide, interlayer, hydrogen or fixed charge. The insulator has just enough extra anions to take the electrons of the faces' cut bonds. The insulator was melted and quenched between the faces by the learned potential PET-MAD, with every mass set to 25 u, under restraints that keep the channel whole, its back bonds free of anions, the anions apart and the film unpolarised. Then r²SCAN relaxed it for up to about eight steps at one k-point, with the channel's inner planes held, and lined up the two sides by the potentials at their atoms. The insulator's edges are medians over 6 cells of the glass alone, which PET-MAD quenched and r²SCAN relaxed. They are from PBE0 with 1/ε∞ of exact exchange, in one snapshot of PET-MAD's zero-point and 300 K vibrations. The channel's edges are HSE06's at r²SCAN's lattice, with the valence edge raised as spin–orbit coupling raises r²SCAN's. The code is our DFT code, but for the channel's lattice and spin–orbit shift and the glass's ε∞, which are VASP's.", "check_against_measurements": {"summary": "This method failed its check, against internal photoemission from one group on 12 channels and photoemission from seven groups on silicon. Between channels, a change in the insulator's conduction edge over the channel's valence edge was 0.68 eV off (root mean square), where 0.5 was allowed and predicting no change gives 0.70. A change of insulator was 0.69 eV off for electrons, against 0.64, and 0.87 for holes, against 0.92. Without silica, both were about twice as far off as predicting no change. Against internal photoemission, the conduction edges of insulators other than silica lay 0.5 eV too low on silicon, on average, and 0.5 eV too high on germanium. Barriers for holes were 0.7 eV too high on average, and Al₂O₃'s and HfO₂'s on silicon 0.9 to 2.3 eV too high. Nine of the alloy channels weren't compared, SiGe among them. The channel's gap, which the barrier for electrons subtracts, is unchecked, as are the density, the permittivity and the bonds.", "properties": {}}, "caveats": ["The potential feels no long-range field, and it sets where the ions near the interface end up, and so the interface's dipole. Melting eight pairs again in r²SCAN moved their mean barriers by up to 0.7 eV, and the standard errors leave that out.", "A stack has a gap if r²SCAN gives it over 0.3 eV at its one k-point. The others are averaged in, and the mean is unsound if they are the majority.", "By our own rule, a cell is partly crystallised if its cations' strongest Bragg peak is over half a perfect crystal's. Glassy ones have 0.15 to 0.4 of it, and some lie between.", "The hybrid's gaps of these glasses can miss those of real films by about 2 eV either way. Silica's is 9.9 eV against a measured 8.9 (Afanas'ev and Stesmans, 2000)."], "against_photoemission": "This very pair wasn't compared. In the check's Al₂O₃ on Ge, the insulator's conduction edge over the channel's valence edge is 0.58 eV above one group's measured value, and the barrier for holes is 0.48 eV above what follows from that group's gap of the insulator. This design may miss by another amount.", "this_stack": {"electron_barrier_ev": 2.878, "hole_barrier_ev": 3.141, "r2scan_gap_at_one_k_point_ev": 0.545}, "mean_of_all_stacks": {"electron_barrier_ev": 2.967, "hole_barrier_ev": 3.052, "percent_with_a_gap": 90.0}, "partly_crystallised": false, "strongest_bragg_peak_of_the_cations": 0.256, "mean_atom_of_the_channel_faces": {"bonds_to_insulator_anions": 2.0, "bonds_to_insulator_cations": 0.0, "bonds_along_the_face": 0.0, "share_with_under_four_bonds": 0.062}, "largest_force_left_ev_angstrom": 0.109, "quench_ps": 13.8, "structure_from_learned_potential": {"lattice_angstrom": [[11.361, 0.0, 0.0], [0.0, 11.361, 0.0], [0.0, 0.0, 31.092]], "sites_fractional": [["Ge", 0.9872, 0.982, 0.4607], ["Ge", 0.2749, 0.2811, 0.4539], ["Ge", 0.986, 0.4866, 0.4579], ["Ge", 0.295, 0.7747, 0.4624], ["Ge", 0.512, 0.9945, 0.4542], ["Ge", 0.7666, 0.2815, 0.4663], ["Ge", 0.4915, 0.4774, 0.4576], ["Ge", 0.7774, 0.7728, 0.4555], ["Ge", 0.1287, 0.3844, 0.4105], ["Ge", 0.3805, 0.127, 0.4128], ["Ge", 0.1373, 0.8774, 0.4165], ["Ge", 0.3887, 0.6296, 0.4138], ["Ge", 0.6318, 0.3721, 0.4122], ["Ge", 0.8753, 0.1323, 0.4185], ["Ge", 0.6353, 0.8743, 0.4086], ["Ge", 0.8807, 0.6266, 0.4119], ["Ge", 0.0016, 0.2507, 0.3683], ["Ge", 0.2523, 0.0033, 0.3675], ["Ge", 0.0084, 0.7527, 0.3679], ["Ge", 0.2549, 0.5094, 0.3666], ["Ge", 0.5042, 0.2502, 0.3663], ["Ge", 0.7566, 0.0088, 0.367], ["Ge", 0.5058, 0.7513, 0.3654], ["Ge", 0.7518, 0.5032, 0.3667], ["Ge", 0.125, 0.125, 0.3197], ["Ge", 0.375, 0.375, 0.3197], ["Ge", 0.125, 0.625, 0.3197], ["Ge", 0.375, 0.875, 0.3197], ["Ge", 0.625, 0.125, 0.3197], ["Ge", 0.875, 0.375, 0.3197], ["Ge", 0.625, 0.625, 0.3197], ["Ge", 0.875, 0.875, 0.3197], ["Ge", 0.0, 0.0, 0.274], ["Ge", 0.25, 0.25, 0.274], ["Ge", 0.0, 0.5, 0.274], ["Ge", 0.25, 0.75, 0.274], ["Ge", 0.5, 0.0, 0.274], ["Ge", 0.75, 0.25, 0.274], ["Ge", 0.5, 0.5, 0.274], ["Ge", 0.75, 0.75, 0.274], ["Ge", 0.125, 0.375, 0.2284], ["Ge", 0.375, 0.125, 0.2284], ["Ge", 0.125, 0.875, 0.2284], ["Ge", 0.375, 0.625, 0.2284], ["Ge", 0.625, 0.375, 0.2284], ["Ge", 0.875, 0.125, 0.2284], ["Ge", 0.625, 0.875, 0.2284], ["Ge", 0.875, 0.625, 0.2284], ["Ge", 0.0, 0.25, 0.1827], ["Ge", 0.25, 0.0, 0.1827], ["Ge", 0.0, 0.75, 0.1827], ["Ge", 0.25, 0.5, 0.1827], ["Ge", 0.5, 0.25, 0.1827], ["Ge", 0.75, 0.0, 0.1827], ["Ge", 0.5, 0.75, 0.1827], ["Ge", 0.75, 0.5, 0.1827], ["Ge", 0.125, 0.125, 0.137], ["Ge", 0.375, 0.375, 0.137], ["Ge", 0.125, 0.625, 0.137], ["Ge", 0.375, 0.875, 0.137], ["Ge", 0.625, 0.125, 0.137], ["Ge", 0.875, 0.375, 0.137], ["Ge", 0.625, 0.625, 0.137], ["Ge", 0.875, 0.875, 0.137], ["Ge", 0.001, 0.9978, 0.0916], ["Ge", 0.2583, 0.2459, 0.094], ["Ge", 0.9941, 0.5039, 0.0933], ["Ge", 0.254, 0.7491, 0.0919], ["Ge", 0.5029, 1.0, 0.0888], ["Ge", 0.7478, 0.2562, 0.0868], ["Ge", 0.5119, 0.4904, 0.0897], ["Ge", 0.7499, 0.7555, 0.0875], ["Ge", 0.1304, 0.3791, 0.0565], ["Ge", 0.3881, 0.139, 0.0443], ["Ge", 0.1267, 0.8705, 0.0469], ["Ge", 0.3857, 0.6218, 0.0503], ["Ge", 0.6299, 0.3804, 0.0318], ["Ge", 0.8881, 0.1342, 0.0463], ["Ge", 0.623, 0.8815, 0.0383], ["Ge", 0.8864, 0.6301, 0.0434], ["Ge", 0.0455, 0.2455, 0.0055], ["Ge", 0.2413, 0.0187, 0.0089], ["Ge", 0.0534, 0.7109, 0.9982], ["Ge", 0.2507, 0.4992, 0.0102], ["Ge", 0.4517, 0.2874, 0.9835], ["Ge", 0.7668, 0.0141, 0.0007], ["Ge", 0.5084, 0.7208, 0.9966], ["Ge", 0.7524, 0.5396, 0.9902], ["Al", 0.725, 0.8503, 0.7797], ["Al", 0.4539, 0.3373, 0.6932], ["O", 0.948, 0.8272, 0.6874], ["Al", 0.8743, 0.0587, 0.7916], ["O", 0.0746, 0.7174, 0.7459], ["O", 0.4988, 0.0261, 0.5605], ["O", 0.5003, 0.4857, 0.6881], ["O", 0.9306, 0.034, 0.7398], ["Al", 0.6705, 0.8613, 0.6847], ["Al", 0.3018, 0.3979, 0.6054], ["Zr", 0.4418, 0.1365, 0.8695], ["O", 0.4469, 0.0771, 0.7494], ["O", 0.1087, 0.0532, 0.6797], ["O", 0.3176, 0.3851, 0.9762], ["O", 0.6071, 0.5404, 0.8827], ["O", 0.1461, 0.8206, 0.6472], ["O", 0.2954, 0.2487, 0.5874], ["O", 0.3821, 0.3767, 0.4785], ["Al", 0.2172, 0.9743, 0.9141], ["Zr", 0.9664, 0.7547, 0.6245], ["Zr", 0.271, 0.7031, 0.9052], ["O", 0.5375, 0.7235, 0.7364], ["Zr", 0.7501, 0.5465, 0.6482], ["Zr", 0.4611, 0.7101, 0.8027], ["O", 0.9402, 0.9291, 0.6024], ["O", 0.5654, 0.5113, 0.506], ["Zr", 0.8296, 0.2759, 0.6013], ["Al", 0.3431, 0.9575, 0.757], ["O", 0.7028, 0.2693, 0.5185], ["Zr", 0.9153, 0.6274, 0.8928], ["Al", 0.6857, 0.5284, 0.835], ["Al", 0.673, 0.6331, 0.7393], ["O", 0.993, 0.4572, 0.8773], ["Zr", 0.6622, 0.914, 0.8688], ["Al", 0.0627, 0.1626, 0.6458], ["O", 0.5621, 0.2746, 0.7368], ["O", 0.0884, 0.3066, 0.6653], ["O", 0.2851, 0.649, 0.5946], ["Al", 0.7974, 0.9895, 0.6068], ["O", 0.7922, 0.9464, 0.8155], ["O", 0.6175, 0.8105, 0.8184], ["Zr", 0.2035, 0.2737, 0.9231], ["Al", 0.9308, 0.7073, 0.7238], ["O", 0.2587, 0.1129, 0.8938], ["O", 0.7125, 0.1276, 0.9661], ["Al", 0.13, 0.4908, 0.8533], ["Al", 0.7588, 0.1493, 0.9133], ["O", 0.6987, 0.7075, 0.6804], ["O", 0.4117, 0.6692, 0.8665], ["O", 0.717, 0.7199, 0.5031], ["O", 0.7992, 0.7259, 0.7562], ["O", 0.2536, 0.695, 0.5074], ["O", 0.0564, 0.7726, 0.5623], ["O", 0.8574, 0.7973, 0.8906], ["Al", 0.9834, 0.4347, 0.6864], ["O", 0.1809, 0.4351, 0.5722], ["O", 0.0171, 0.7521, 0.9461], ["O", 0.6424, 0.1286, 0.8774], ["Al", 0.435, 0.2265, 0.7743], ["O", 0.599, 0.6003, 0.601], ["O", 0.8796, 0.3855, 0.4774], ["O", 0.1568, 0.1408, 0.9855], ["O", 0.0408, 0.0211, 0.5117], ["O", 0.7026, 0.4041, 0.6022], ["O", 0.3202, 0.1754, 0.8138], ["Zr", 0.4173, 0.628, 0.7044], ["Al", 0.6893, 0.2406, 0.8361], ["O", 0.2262, 0.3904, 0.8795], ["Zr", 0.5711, 0.4146, 0.5597], ["O", 0.1193, 0.4629, 0.7201], ["O", 0.9196, 0.3769, 0.7379], ["O", 0.4973, 0.2007, 0.662], ["O", 0.624, 0.6249, 0.9782], ["O", 0.3862, 0.8582, 0.7948], ["Al", 0.9538, 0.3146, 0.8664], ["O", 0.2545, 0.8541, 0.8839], ["O", 0.8217, 0.6604, 0.603], ["O", 0.0701, 0.3407, 0.9621], ["O", 0.4153, 0.8851, 0.4846], ["O", 0.4285, 0.6912, 0.9477], ["O", 0.9065, 0.1525, 0.6455], ["Zr", 0.5874, 0.0948, 0.7081], ["O", 0.8653, 0.911, 0.9797], ["O", 0.7632, 0.9791, 0.6633], ["O", 0.0416, 0.2089, 0.8947], ["O", 0.0455, 0.5421, 0.5053], ["O", 0.8361, 0.5474, 0.9438], ["O", 0.1766, 0.6141, 0.9793], ["Al", 0.5404, 0.6615, 0.9046], ["O", 0.19, 0.2305, 0.4973], ["O", 0.1318, 0.6312, 0.8775], ["O", 0.0749, 0.6114, 0.6185], ["O", 0.2673, 0.9258, 0.5524], ["Al", 0.0522, 0.3815, 0.7696], ["O", 0.2418, 0.6252, 0.6914], ["O", 0.7124, 0.3849, 0.8116], ["O", 0.0038, 0.0614, 0.8254], ["O", 0.1046, 0.1228, 0.5929], ["Zr", 0.1147, 0.9039, 0.7067], ["O", 0.4255, 0.7336, 0.649], ["Zr", 0.1019, 0.9498, 0.565], ["O", 0.7171, 0.4936, 0.7164], ["O", 0.024, 0.2937, 0.816], ["O", 0.3483, 0.3117, 0.7356], ["Al", 0.2106, 0.3344, 0.7037], ["O", 0.6095, 0.0683, 0.4881], ["O", 0.6762, 0.9365, 0.7362], ["Al", 0.2026, 0.6775, 0.6412], ["Al", 0.4421, 0.6485, 0.5976], ["Al", 0.6201, 0.134, 0.5401], ["Al", 0.4164, 0.8983, 0.5442], ["O", 0.8696, 0.4009, 0.6491], ["Al", 0.9903, 0.0684, 0.8813], ["Zr", 0.4183, 0.1332, 0.6061], ["O", 0.5295, 0.2452, 0.5668], ["O", 0.8093, 0.2673, 0.8799], ["Zr", 0.1434, 0.6175, 0.551], ["O", 0.7041, 0.8785, 0.5894], ["O", 0.3092, 0.8797, 0.7088], ["Zr", 0.744, 0.335, 0.7485], ["O", 0.5299, 0.2343, 0.8218], ["O", 0.0612, 0.9677, 0.9147], ["O", 0.8822, 0.8738, 0.4763], ["O", 0.2858, 0.942, 0.9634], ["O", 0.6097, 0.5884, 0.7906], ["O", 0.1359, 0.2557, 0.7481], ["Al", 0.3959, 0.8858, 0.6617], ["O", 0.7778, 0.1812, 0.7937], ["O", 0.1927, 0.0011, 0.7637], ["Zr", 0.13, 0.2689, 0.5543], ["O", 0.8501, 0.0287, 0.9016], ["O", 0.5382, 0.9414, 0.6724], ["O", 0.4252, 0.4775, 0.5885], ["O", 0.3328, 0.6176, 0.7651], ["O", 0.1264, 0.5038, 0.7966], ["O", 0.7397, 0.1177, 0.5815], ["O", 0.4885, 0.9775, 0.8685], ["O", 0.4238, 0.2305, 0.9312], ["O", 0.822, 0.5935, 0.8437], ["Zr", 0.6758, 0.7306, 0.5642], ["Al", 0.1776, 0.5972, 0.7483], ["Zr", 0.1508, 0.1474, 0.7969], ["O", 0.3145, 0.3708, 0.661], ["Al", 0.8559, 0.0773, 0.6933], ["O", 0.7469, 0.1825, 0.708], ["O", 0.3412, 0.9977, 0.6304], ["O", 0.9208, 0.5902, 0.6856], ["Al", 0.9296, 0.8821, 0.9292], ["O", 0.616, 0.7957, 0.909], ["O", 0.9583, 0.3018, 0.5636], ["O", 0.4878, 0.767, 0.562]]}, "structure_after_r2scan": {"lattice_angstrom": [[11.361, 0.0, 0.0], [0.0, 11.361, 0.0], [0.0, 0.0, 31.092]], "sites_fractional": [["Ge", 0.9747, 0.9796, 0.4589], ["Ge", 0.2626, 0.2776, 0.4519], ["Ge", 0.9716, 0.4789, 0.4537], ["Ge", 0.2765, 0.7691, 0.4603], ["Ge", 0.4955, 0.9867, 0.4517], ["Ge", 0.7516, 0.2745, 0.4635], ["Ge", 0.4782, 0.4768, 0.4552], ["Ge", 0.7653, 0.7693, 0.4533], ["Ge", 0.1212, 0.3823, 0.4084], ["Ge", 0.3701, 0.1245, 0.412], ["Ge", 0.1268, 0.8776, 0.4157], ["Ge", 0.3776, 0.6295, 0.4128], ["Ge", 0.6213, 0.3721, 0.4112], ["Ge", 0.8658, 0.1288, 0.4176], ["Ge", 0.6257, 0.8723, 0.4073], ["Ge", 0.8709, 0.6246, 0.4103], ["Ge", 0.9963, 0.2464, 0.367], ["Ge", 0.2469, 0.9991, 0.3662], ["Ge", 0.0035, 0.7495, 0.3669], ["Ge", 0.2506, 0.5059, 0.3652], ["Ge", 0.4987, 0.2462, 0.3655], ["Ge", 0.7518, 0.0048, 0.3659], ["Ge", 0.5004, 0.7467, 0.3642], ["Ge", 0.7464, 0.4991, 0.3652], ["Ge", 0.125, 0.125, 0.3197], ["Ge", 0.375, 0.375, 0.3197], ["Ge", 0.125, 0.625, 0.3197], ["Ge", 0.375, 0.875, 0.3197], ["Ge", 0.625, 0.125, 0.3197], ["Ge", 0.875, 0.375, 0.3197], ["Ge", 0.625, 0.625, 0.3197], ["Ge", 0.875, 0.875, 0.3197], ["Ge", 0.0, 0.0, 0.274], ["Ge", 0.25, 0.25, 0.274], ["Ge", 0.0, 0.5, 0.274], ["Ge", 0.25, 0.75, 0.274], ["Ge", 0.5, 0.0, 0.274], ["Ge", 0.75, 0.25, 0.274], ["Ge", 0.5, 0.5, 0.274], ["Ge", 0.75, 0.75, 0.274], ["Ge", 0.125, 0.375, 0.2284], ["Ge", 0.375, 0.125, 0.2284], ["Ge", 0.125, 0.875, 0.2284], ["Ge", 0.375, 0.625, 0.2284], ["Ge", 0.625, 0.375, 0.2284], ["Ge", 0.875, 0.125, 0.2284], ["Ge", 0.625, 0.875, 0.2284], ["Ge", 0.875, 0.625, 0.2284], ["Ge", 0.0, 0.25, 0.1827], ["Ge", 0.25, 0.0, 0.1827], ["Ge", 0.0, 0.75, 0.1827], ["Ge", 0.25, 0.5, 0.1827], ["Ge", 0.5, 0.25, 0.1827], ["Ge", 0.75, 0.0, 0.1827], ["Ge", 0.5, 0.75, 0.1827], ["Ge", 0.75, 0.5, 0.1827], ["Ge", 0.125, 0.125, 0.137], ["Ge", 0.375, 0.375, 0.137], ["Ge", 0.125, 0.625, 0.137], ["Ge", 0.375, 0.875, 0.137], ["Ge", 0.625, 0.125, 0.137], ["Ge", 0.875, 0.375, 0.137], ["Ge", 0.625, 0.625, 0.137], ["Ge", 0.875, 0.875, 0.137], ["Ge", 0.9989, 0.9977, 0.0918], ["Ge", 0.2557, 0.2462, 0.0934], ["Ge", 0.9928, 0.5033, 0.0937], ["Ge", 0.2537, 0.7486, 0.0928], ["Ge", 0.5013, 0.0011, 0.0882], ["Ge", 0.7459, 0.2531, 0.0868], ["Ge", 0.5112, 0.4898, 0.0902], ["Ge", 0.7488, 0.7552, 0.0871], ["Ge", 0.1225, 0.3738, 0.0556], ["Ge", 0.3748, 0.1299, 0.0421], ["Ge", 0.1229, 0.8662, 0.048], ["Ge", 0.3816, 0.618, 0.051], ["Ge", 0.6197, 0.3732, 0.0315], ["Ge", 0.8787, 0.1249, 0.045], ["Ge", 0.6175, 0.8784, 0.0373], ["Ge", 0.8804, 0.6237, 0.0427], ["Ge", 0.0329, 0.2396, 0.0059], ["Ge", 0.2281, 0.0108, 0.0058], ["Ge", 0.0524, 0.7044, 0.0006], ["Ge", 0.2479, 0.4932, 0.0119], ["Ge", 0.4275, 0.2772, 0.9815], ["Ge", 0.7591, 0.0056, 0.9974], ["Ge", 0.501, 0.7161, 0.9969], ["Ge", 0.7383, 0.5311, 0.9923], ["Al", 0.687, 0.8399, 0.776], ["Al", 0.416, 0.3266, 0.69], ["O", 0.9156, 0.8136, 0.6836], ["Al", 0.8369, 0.0502, 0.7883], ["O", 0.0385, 0.7049, 0.7429], ["O", 0.4715, 0.0194, 0.5566], ["O", 0.4607, 0.4755, 0.6844], ["O", 0.8921, 0.0258, 0.7364], ["Al", 0.635, 0.8516, 0.6812], ["Al", 0.2696, 0.3881, 0.6025], ["Zr", 0.4042, 0.1347, 0.8665], ["O", 0.4092, 0.0675, 0.7461], ["O", 0.0711, 0.0401, 0.6761], ["O", 0.307, 0.3856, 0.9747], ["O", 0.5864, 0.5435, 0.881], ["O", 0.1144, 0.8124, 0.643], ["O", 0.2686, 0.2404, 0.5825], ["O", 0.3721, 0.3717, 0.476], ["Al", 0.1844, 0.9639, 0.9105], ["Zr", 0.9346, 0.7476, 0.6201], ["Zr", 0.2488, 0.7008, 0.9085], ["O", 0.5021, 0.715, 0.7334], ["Zr", 0.7177, 0.5371, 0.6453], ["Zr", 0.4253, 0.7041, 0.8012], ["O", 0.9108, 0.9206, 0.5984], ["O", 0.5459, 0.5114, 0.5051], ["Zr", 0.7979, 0.2674, 0.5972], ["Al", 0.3052, 0.9494, 0.7539], ["O", 0.6842, 0.2612, 0.5152], ["Zr", 0.8761, 0.5985, 0.8891], ["Al", 0.6505, 0.5197, 0.8313], ["Al", 0.6359, 0.6233, 0.7361], ["O", 0.975, 0.4454, 0.8751], ["Zr", 0.6258, 0.9231, 0.8636], ["Al", 0.0274, 0.1519, 0.6428], ["O", 0.5243, 0.2639, 0.7333], ["O", 0.0509, 0.2953, 0.663], ["O", 0.255, 0.6398, 0.5922], ["Al", 0.7679, 0.9796, 0.6033], ["O", 0.7567, 0.935, 0.8112], ["O", 0.5791, 0.8072, 0.8148], ["Zr", 0.171, 0.2576, 0.9203], ["Al", 0.8954, 0.6953, 0.7205], ["O", 0.2245, 0.1014, 0.8899], ["O", 0.7029, 0.1217, 0.9644], ["Al", 0.1139, 0.4746, 0.8507], ["Al", 0.7261, 0.1475, 0.9101], ["O", 0.663, 0.698, 0.6768], ["O", 0.3905, 0.6733, 0.8663], ["O", 0.7003, 0.7152, 0.5001], ["O", 0.7625, 0.7164, 0.7524], ["O", 0.2309, 0.685, 0.5037], ["O", 0.0295, 0.766, 0.5584], ["O", 0.8651, 0.7697, 0.8901], ["Al", 0.9465, 0.4216, 0.6844], ["O", 0.1496, 0.4246, 0.569], ["O", 0.0347, 0.7478, 0.9475], ["O", 0.6009, 0.1349, 0.8773], ["Al", 0.3967, 0.2168, 0.7712], ["O", 0.5671, 0.5911, 0.5985], ["O", 0.8696, 0.3735, 0.4728], ["O", 0.1411, 0.1336, 0.9838], ["O", 0.0216, 0.0212, 0.5108], ["O", 0.6756, 0.3996, 0.5968], ["O", 0.2835, 0.1636, 0.81], ["Zr", 0.3812, 0.6187, 0.7023], ["Al", 0.6512, 0.236, 0.8334], ["O", 0.2012, 0.3615, 0.8733], ["Zr", 0.5394, 0.4094, 0.5572], ["O", 0.0827, 0.4516, 0.7176], ["O", 0.8828, 0.3655, 0.7359], ["O", 0.4622, 0.1913, 0.6585], ["O", 0.6217, 0.6295, 0.9791], ["O", 0.3457, 0.8482, 0.7911], ["Al", 0.9235, 0.3048, 0.8641], ["O", 0.2177, 0.8428, 0.8806], ["O", 0.7907, 0.6508, 0.5998], ["O", 0.0466, 0.3285, 0.9599], ["O", 0.3975, 0.877, 0.4815], ["O", 0.4206, 0.6919, 0.9474], ["O", 0.8715, 0.1404, 0.6416], ["Zr", 0.5502, 0.0853, 0.7056], ["O", 0.8531, 0.9008, 0.9748], ["O", 0.731, 0.9657, 0.6593], ["O", 0.0036, 0.1947, 0.8923], ["O", 0.023, 0.5355, 0.502], ["O", 0.8122, 0.5252, 0.9434], ["O", 0.1741, 0.6078, 0.9814], ["Al", 0.52, 0.6678, 0.9013], ["O", 0.1705, 0.2285, 0.4936], ["O", 0.1389, 0.607, 0.8764], ["O", 0.0427, 0.6044, 0.6144], ["O", 0.2412, 0.9154, 0.5462], ["Al", 0.0168, 0.3705, 0.7673], ["O", 0.206, 0.6152, 0.6886], ["O", 0.6705, 0.3765, 0.8073], ["O", 0.9663, 0.0502, 0.822], ["O", 0.0783, 0.1149, 0.5908], ["Zr", 0.0799, 0.8924, 0.7038], ["O", 0.3908, 0.7253, 0.6466], ["Zr", 0.0793, 0.9415, 0.5636], ["O", 0.6786, 0.4836, 0.7133], ["O", 0.9869, 0.2821, 0.813], ["O", 0.3109, 0.301, 0.7324], ["Al", 0.1734, 0.3229, 0.701], ["O", 0.5921, 0.0592, 0.4861], ["O", 0.6399, 0.9275, 0.7324], ["Al", 0.1699, 0.6681, 0.6383], ["Al", 0.412, 0.6409, 0.5956], ["Al", 0.5958, 0.1274, 0.5372], ["Al", 0.3914, 0.8905, 0.5412], ["O", 0.8328, 0.3873, 0.6472], ["Al", 0.9472, 0.0547, 0.878], ["Zr", 0.3891, 0.1245, 0.602], ["O", 0.5041, 0.2374, 0.5634], ["O", 0.7756, 0.2658, 0.8761], ["Zr", 0.1169, 0.6106, 0.5478], ["O", 0.6769, 0.869, 0.5836], ["O", 0.2741, 0.8737, 0.705], ["Zr", 0.7066, 0.3247, 0.745], ["O", 0.4918, 0.2274, 0.8181], ["O", 0.0283, 0.963, 0.9112], ["O", 0.8711, 0.8694, 0.4733], ["O", 0.2583, 0.9323, 0.9587], ["O", 0.5731, 0.5817, 0.788], ["O", 0.0991, 0.2439, 0.7455], ["Al", 0.361, 0.8777, 0.658], ["O", 0.7368, 0.1704, 0.7912], ["O", 0.1543, 0.9911, 0.7601], ["Zr", 0.1015, 0.2583, 0.5503], ["O", 0.8009, 0.022, 0.8915], ["O", 0.5037, 0.9336, 0.6683], ["O", 0.3928, 0.4686, 0.586], ["O", 0.2978, 0.6074, 0.7627], ["O", 0.0952, 0.4905, 0.7942], ["O", 0.7107, 0.1079, 0.5784], ["O", 0.4533, 0.9759, 0.8628], ["O", 0.3881, 0.219, 0.9299], ["O", 0.7937, 0.5708, 0.8374], ["Zr", 0.6471, 0.7196, 0.5603], ["Al", 0.1426, 0.5859, 0.746], ["Zr", 0.1132, 0.1363, 0.7946], ["O", 0.2769, 0.3566, 0.6577], ["Al", 0.8191, 0.0674, 0.6897], ["O", 0.7099, 0.1723, 0.7043], ["O", 0.3094, 0.9865, 0.6242], ["O", 0.8848, 0.5766, 0.683], ["Al", 0.9293, 0.8526, 0.9297], ["O", 0.6022, 0.7998, 0.904], ["O", 0.9301, 0.2898, 0.5611], ["O", 0.4588, 0.7578, 0.5592]]}, "definitions": "The barrier for holes is the channel's valence edge less the insulator's, and that for electrons is the insulator's conduction edge less the channel's. By our own rule, the glass's valence edge passes over one filled level for every 20 anions, which in oxides usually puts it 0.2 to 0.7 eV under the highest, and with nitrogen can put it further. Its conduction edge passes over up to as many empty levels that are spread over fewer than ten atoms.", "run_times": ["r²SCAN and HSE06 on the channel's crystal in our DFT code (8 atoms): 44 s on 16 vCPUs (Intel Xeon).", "melt, quench and vibrations of the glass with PET-MAD, 6 runs (108 atoms): 985 to 3,198 s each on 4 vCPUs (AMD EPYC, Intel Xeon).", "r²SCAN relaxation of the glass in our DFT code, 6 runs (108 atoms): 69 to 282 s each on 16 vCPUs (AMD EPYC, Intel Xeon).", "levels of the glass in our DFT code, once with HSE06 and twice with dielectric-dependent PBE0, 6 runs (108 atoms): 236 to 320 s each on 16 vCPUs (AMD EPYC).", "melt and quench of the insulator on the channel with PET-MAD, 10 runs (239 atoms): 678 to 1,174 s each on 16 vCPUs (AMD EPYC, Intel Xeon).", "r²SCAN relaxation of the stack in our DFT code, 10 runs (239 atoms): 164 to 613 s each on 16 vCPUs (AMD EPYC, Intel Xeon)."]}